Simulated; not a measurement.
{"fragment": "CHC", "formula": "C2H", "covered_by": "SiCl*, 9 in the cell, or 9.3 a nm²", "face": "CsCl-type RuSi(110)", "about": "Part of a network of reactions for the thermal atomic layer deposition of RuSi on itself. The slab was cut from the crystal at rev-vdW-DF2's lattice (a = 2.931 Å), and is 6.3 Å thick, with its lowest 50% of atoms held and Ru and Si outermost. In rev-vdW-DF2 it had the lowest surface energy of 8 endings of 5 low-index faces that aren't polar, each in its smallest cell, at chemical potentials midway between those of the film's equilibria with its two neighbouring solids. In rev-vdW-DF2's tests of this slab with Cl, CO and an adatom, a finer k-mesh than the energies' moved an energy of adsorption by up to 0.03 eV (1.5%), a wider cell (where the site was the same) by 0.02 eV (1.1%), and more held layers by 0.04 eV (2.2%), where the percentages are of those energies' mean size. The film is taken to be this form of the crystal, though it may grow in another, or be amorphous.", "method": "Plane-wave PAW DFT in our DFT code. rev-vdW-DF2 made the structures and vibrations, from starts that learned potentials proposed, and r²SCAN+rVV10, optB88-vdW and RPBE are single points on those structures. optB88-vdW is close kin to rev-vdW-DF2, so their agreement shows little. RPBE has no dispersion, so it binds large fragments too weakly, to the slab and to each other. A star marks what is adsorbed. Energies are electronic, with no zero-point energy unless they say so. PET-MAD ran with D3 dispersion. The slab is Ru32Si32, with its lowest 32 atoms held, in a cell of 0.97 nm² by 25 Å, with a dipole correction. Its k-mesh is 2×2 shifted for structures and 3×3 for energies, which are extrapolated from a Gaussian smearing of 0.2 eV. Each energy had a search for lower electronic states. rev-vdW-DF2's also tested for a magnet, and the other methods have spin only where it found one. In a bond or a structure the slab's atoms are marked (s) and the layer's (l), and z is from the slab's highest atom under the layer alone. Atoms count as bonded within 1.22 times the sum of their covalent radii plus 0.1 Å, and hollows of different stacking aren't told apart. Wavenumbers are with the slab held still, so by the reduced mass the stretch of a bond to one of its atoms is too low, by up to about half where that atom is much the lighter. The layer is held still too, so the stretch of a heavy atom's bond to one of its light atoms can be several times too low. The layer's copies are spectators, and whatever the equation names is added to them. Every structure has that same count, which stay whole on the slab but are arranged anew, and its energy is taken against the layer alone, as its own search arranged it, which needn't be the lowest way. What is added can squeeze the spectators into the rest of a small cell, which can cost more than on a wide face at this coverage. Only a metal atom that is added, bare or in a complex, may bond to spectators, and not if one of its ligands is their like. Any other bond to one counts as another species, and so as another step. Whether such a layer would form, or last at a process's temperature, isn't tested here.", "the_layer_alone_in_rev-vdW-DF2": {"copies_by_their_bonds": {"Si to 2 Ru and 1 Si": 7, "Si to 1 Ru and 1 Si": 1, "Si to 2 Ru and 2 Si": 1}, "contacts_of_bonding_length_between_copies": {"Si–Si": 5, "Cl–Si": 1}}, "known_errors": ["Against 9 binding energies of H, O and small molecules on Ru, Rh and Ir, derived from measurements, the mean absolute error was 0.33 eV (29% of the mean size) in rev-vdW-DF2, 0.49 (43%) in r²SCAN+rVV10, 0.33 (29%) in optB88-vdW and 0.29 (25%) in RPBE. In rev-vdW-DF2, all of them were too strong. RPBE's error is mostly that of NH₃ and two alkanes, which it binds too weakly or not at all. In rev-vdW-DF2, 7 differences between them of over 0.2 eV (0.61 on average) were 25% off, and 100% had the right sign. So rev-vdW-DF2 missed our pass mark (0.2 eV and 25%, with differences under 50% off and 85% right in sign). Trends between faces are barely tested. No measured case had a halogen, a precursor or a large ligand, or was on Mo or a compound.", "That check is of clean faces. Among spectators only two values were checked, water's binding among O on Ru and CO's barrier to burning among O on Rh (with 0.44 of a layer, against the measured 0.5), and the mean absolute error was 0.18 eV (20% of the mean size) in rev-vdW-DF2, 0.33 (37%) in r²SCAN+rVV10, 0.18 (21%) in optB88-vdW and 0.27 (30%) in RPBE. These are too few for a pass.", "A lower arrangement may exist. A fragment that is no step's reactant has seldom had such a start.", "Of 161 random states and tops on covered faces, a search twice as long from another seed found one lower by over 0.1 eV for 29 (18%), by 1.12 eV at most, and only a higher one for 25. It found one for 1 of the 2 that had none.", "In 14 random cases with no spin in the narrower cells, VASP's r²SCAN+rVV10 gave the saddles' heights over their two ends within 0.008 eV of this program's on average (1.0% of their mean size), and 0.04 eV at worst."], "search": "The learned potential PET-MAD relaxed 72 starts, and then 48 changes to the lowest. Some were set aside, as a spectator broke up (34 starts); a spectator rose out of contact with the slab (14 starts); it bonded to a spectator (8 starts). Another learned potential relaxed the lowest again. DFT relaxed 3 of the proposed structures.", "reaction": "2 CH4(g) → CHC* + 3.5 H2(g)", "its_energy_eV": {"covered": {"rev-vdW-DF2": 4.7, "r²SCAN+rVV10": 4.92, "optB88-vdW": 4.66, "RPBE": 5.92, "range": "1.26 eV, 25% of their mean size (0.26 eV without RPBE)", "signs": "agree"}, "clean": {"rev-vdW-DF2": 3.24, "r²SCAN+rVV10": 3.53, "optB88-vdW": 3.3, "RPBE": 3.97}}, "rise_from_the_clean_face_eV": {"rev-vdW-DF2": 1.46, "r²SCAN+rVV10": 1.39, "optB88-vdW": 1.36, "RPBE": 1.94, "range": "0.58 eV, 38% of their mean size (0.10 eV without RPBE)", "signs": "agree"}, "in_rev-vdW-DF2": {"bonded": "C to 3 Ru and 1 Si; C to 1 Ru and 1 Si", "bonded_on_the_clean_face": "C to 2 Ru and 1 Si; C to 2 Ru", "bonds_to_the_slab_Å": {"C1–Si(s)": [1.81], "C1–Ru(s)": [2.05, 2.41, 2.41], "C2–Si(s)": [1.83], "C2–Ru(s)": [2.2]}, "own_bonds_Å": {"C1–C2": 1.42, "C2–H3": 1.09}, "bader_charge_e": -1.8, "bader_charges_e": {"C1": -1.07, "C2": -0.85, "H3": 0.12}, "work_function_eV": {"the_layer_alone": 5.75, "with_it": 5.62}, "wavenumbers_cm-1": "201 443 453 666 679 871 1085 1217 3045", "to_the_nearest_spectators_Å": ["C2–Si(l) 2.78", "C2–Si(l) 3.08", "C1–Si(l) 3.26"], "structure_Å": "C1 0.00 0.00 0.00; C2 -0.90 -0.29 1.06; H3 -0.68 0.01 2.08; Ru(s) -0.29 -0.08 -2.39; Si(s) 0.96 1.53 0.14; Ru(s) -2.16 1.07 -0.13; Ru(s) 1.56 -1.23 -0.52; Si(s) -1.60 -1.94 0.65; Si(l) -3.56 0.23 1.66; Si(l) -1.62 2.63 1.69; Si(l) 2.78 -0.72 1.54"}, "notes_on_the_results": {"doubts": ["CHC*, with the layer, moves an atom of the slab by about 1.3 Å, so it doesn't simply lie on the face as that was cut."]}, "run_times": ["a search for a fragment's layers with the learned potential PET-MAD (96 atoms): 2,830 s on 16 vCPUs (AMD EPYC).", "anneals by molecular dynamics, and relaxations with a learned potential, and not DFT (82 atoms): 108 s on one shared H100.", "relaxations with a learned potential, and not DFT, 2 runs (82 to 85 atoms): 1 to 2 s each on one shared H100.", "rev-vdW-DF2 relaxation of a slab in our DFT code, 8 runs (82 to 85 atoms): 81 to 284 s each on 16 vCPUs (AMD EPYC, Intel Xeon).", "rev-vdW-DF2 single point on a slab in our DFT code, with a search for lower electronic states, 5 runs (82 to 85 atoms): 29 to 476 s each on 16 vCPUs (AMD EPYC, Intel Xeon).", "a search for a fragment's poses with the learned potential PET-MAD (67 atoms): 129 s on 16 vCPUs (AMD EPYC).", "a search for a fragment's poses among spectators with the learned potential PET-MAD (85 atoms): 452 s on 16 vCPUs (AMD EPYC).", "r²SCAN+rVV10 single point on a slab in our DFT code, with a search for lower electronic states, 3 runs (82 to 85 atoms): 106 to 283 s each on 16 vCPUs (AMD EPYC).", "optB88-vdW single point on a slab in our DFT code, with a search for lower electronic states, 3 runs (82 to 85 atoms): 44 to 86 s each on 16 vCPUs (AMD EPYC, Intel Xeon).", "RPBE single point on a slab in our DFT code, with a search for lower electronic states, 3 runs (82 to 85 atoms): 39 to 106 s each on 16 vCPUs (AMD EPYC, Intel Xeon).", "rev-vdW-DF2 force constants of an adsorbate by finite differences in our DFT code (85 atoms): 203 s on 16 vCPUs (AMD EPYC)."]}